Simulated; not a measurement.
{"formula": "Ba4CaZn", "space_group": "P4/mmm", "property": "magnetic moments under pressure", "method": {"name": "r²SCAN, from cells of slightly less and more volume with the shape and atoms relaxed, at 0 K", "program": "dft", "known_error": "In our tests of r²SCAN on three strongly magnetic metals, the net moment's fall with pressure was within 12% of the measured one in two of them, but three times too small in YFe₂, and in 29 crystals whose d ln m/d ln V was 1 or more, another meta-GGA found no magnetic order in half, and typically differed by a factor of two in the rest."}, "caution": "The crystal's structure or ground state is in some doubt; see the notes after the results.", "structure": {"cell": {"a": 4.167, "c": 17.616}, "sites": [["Ba", "2g", 0, 0, 0.392], ["Ba", "2h", 0.5, 0.5, 0.1801], ["Ca", "1a", 0, 0, 0], ["Zn", "1d", 0.5, 0.5, 0.5]], "relaxed_in": "r²SCAN", "starting_structure": "a calculated one from the Alexandria database"}, "values": {"log_moment_slope_with_log_volume": 0.11, "hydrostatic_bulk_modulus_GPa": 12.6}, "ground_state": {"method": "r²SCAN", "program": "dft", "energy_above_hull_meV_per_atom": 16, "magnetic_order": "antiferromagnetic", "kind_of_order_is_decided_in_this_method": false}, "notes_on_the_results": {"notes": ["With 2% less and more volume (steps of 0.02 in ln V), and the shape and atoms relaxed, in the same magnetic order, the pressure changes by +0.26 and −0.24 GPa, which is a bulk modulus of 12.6 GPa. Each 1% of volume changes a by 0.34% and c by 0.32%.", "The integral of the spin density's size, which is 0.42 μB per atom, changes by −0.24% when squeezed and by +0.21% when stretched, so d ln m/d ln V is 0.11.", "The remaining notes are on the crystal's structure and ground state.", "The magnetic order is undecided, since the states that were compared may fill their orbitals differently. Only some starts reach its moments, and DFT often gives such a metal moments that the real one lacks, so this one's may not be real."]}, "run_times": {"this_property": ["r²SCAN relaxation in a fixed cell, 5 runs (6 atoms, 288 k-points, spin-polarised): from 29 s (1 step) to 47 s (3 steps) on 16 vCPUs (AMD EPYC), summing to 3.1 min."]}}